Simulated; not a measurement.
{"title": "HF replacing OH on (*N)₂(*NH)Si(OH), with a second HF as the proton's relay, on β-Si₃N₄(0001) with 6.0 OH and 6.0 NH per nm²", "sort": "exchange of an end group", "process": "chemical etching, by neutral molecules or atoms in a vacuum, with no ions, light or solvent", "equation": "(*N)₂(*NH)Si(OH) + HF(g) + HF(g) → (*N)₂(*NH)SiF + HF(g) + H₂O(g)", "notation": "A star marks an atom that is bound to the rest of the solid, a dot a dangling bond, and (g) one molecule or atom in the gas.", "surface": "β-Si₃N₄(0001) with 6.0 OH and 6.0 NH per nm².", "molecules": ["HF, hydrogen fluoride"], "series": [{"series": "A molecule breaks one of a surface atom's bonds (the etchant: HF; the surface: β-Si₃N₄(0001) with 6.0 OH and 6.0 NH per nm²; the site: 1; the bond: to OH; the atom's end groups: (OH); the atom's bonds to the solid: 3)", "what_changes": "the proton's relay", "here": "HF"}, {"series": "A molecule breaks one of a surface atom's bonds (the etchant: HF; the proton's relay: HF; the atom's end groups: (OH); the atom's bonds to the solid: 3; the kind of bond: an end group's)", "what_changes": "the surface and its site", "here": "β-Si₃N₄(0001) with 6.0 OH and 6.0 NH per nm²; site 1; (*N)₂(*NH)Si(OH); bond to OH"}], "method": {"slab": "The slab was cut from the bulk crystal, with five atomic planes. Its lowest layers are held at the bulk's places, and their cut bonds are capped with H. Its top was annealed with the learned potential PET-MAD-S 1.6, and r²SCAN+rVV10 then chose among several forms. For this record DFT relaxed all but the 60 held atoms of the slab's 150 (Si₄₅N₆₀H₃₆O₉), in a periodic cell of 13.16 by 13.16 Å at 120° (1.50 nm²) that is 22.5 Å high. The cell's sides and the held atoms' places were set beforehand, with our DFT code, another plane-wave PAW code.", "dft": "Plane-wave PAW DFT in VASP 6.6.1, with a cutoff of 500 eV, the Γ point alone, Gaussian smearing of 0.01 eV and a dipole correction. Each gas is one molecule in a box, at the same cutoff. The PAW datasets are VASP's F_GW_new, H_GW, N_GW_new, O_GW_new and Si, whose projectors are applied in real space on slabs. Structures were converged on r²SCAN+rVV10's own forces, to 0.03 eV/Å unless a doubt says otherwise, by our optimiser, in which a learned potential only chooses the next point. Each energy is then a single point from a fresh start, with its total moment held at a whole number. Where a closed shell on a slab had orbitals that polarise easily, or a narrow gap, a start with opposed moments was tried too, and a triplet if that won, if the gap was narrow or, in r²SCAN+rVV10, if one atom had filled and empty levels close together. A molecule with a small gap was tried at other total moments. Other methods began from r²SCAN+rVV10's moments, and on a slab kept an open shell's total. The lowest state is given, and that search can miss a lower one. The values in HSE06-D3(BJ), rev-vdW-DF2 and RPBE are such single points on r²SCAN+rVV10's structures, and not those methods' own minima or saddles. RPBE has no dispersion term, so can put a state that dispersion binds, as it does a large adsorbed molecule, far too high. Short launches in RPBE start each run, seed its spins, and print the charges of r²SCAN+rVV10's orbitals, which they then hold still. Their energies and forces, of which VASP can warn, aren't used. HSE06's exact exchange is on VASP's coarser grid (PRECFOCK = Fast), which by an estimate puts about 1% of such cases off by 0.02 to 0.05 eV, or over 10% of a small value.", "search": "Paths were searched with the potential PET-MAD (PET-MAD-S 1.6, learned from r²SCAN without spin), with D3(BJ) added. From 1 choice of reacting atoms it relaxed 240 poses with the bonds half made, tried to climb from 28 of them to saddles, and drove the bonds from 78 other starts, and found 0 paths. A path, or another reaction altogether, may exist. Beside those counts, a second search from 32 new starts, with another learned potential, offered DFT no further path. The lowest product was also sought by a second search, from new starts.", "zero_point_terms": "They are harmonic, from the vibrations of 11 atoms at and around the reacting bonds, with all the others held. DFT's are from central differences of 0.03 Å, which soften the turning of an X–H, so that a free H₂'s or HF's reads up to about 200i cm⁻¹. "}, "known_errors": ["Where 17 saddles from the same search were set against experiments, mostly for small molecules on silicon and metals, r²SCAN+rVV10's energy from the gas was off by 0.38 eV on average (70% of their mean size), and too low in 16. Against seven measured activation energies of eliminations from silanes, halodisilanes and germanes in the gas, r²SCAN+rVV10 with zero-point terms was off by 0.18 eV on average (8%), and missed our mark on the changes between like reactions (0.28 eV off, or about 100% of their mean size). On those molecules ωB97M-V (7%) and CCSD(T) (5%) met our marks. The highest step of one atom's removal didn't predict the measured activation energies of eight whole etches of Si and SiO₂, and missed our mark. Three of those, all by halogens or their atoms, had a stage for which no path to a stable product was found, and the other five were off by 0.8 eV on average (about 80%). These checks, and any counts of repeated searches, are from calculations in our DFT code, another code. The quickest 26 of 28 steps that were searched afresh in both codes had the same sort of outcome, though in one a search found only a part of the path. Their r²SCAN+rVV10 barriers and other energies differed by a mean 0.018 eV (under 2%), and by at most 0.05 eV but for two reaction energies (0.13 and 0.28 eV), whose searches probably found different products. The other 2 weren't compared.", "In a random 44 steps with a whole barrier, a harder search from another seed moved that by a mean 0.04 eV (3%), and lowered no highest saddle by over 0.05 eV, but in two it found only a barrier 0.3 or 0.5 eV (5 or 48%) higher. Of eight with a partial or stray path, it lowered one by 1.05 eV (75% of those barriers' mean). Of 11 with no barrier, it gave a saddle in one. ", "Energies are electronic ones, extrapolated to no smearing, with no zero-point, thermal or entropy terms and no spin–orbit coupling. They hold for this slab and coverage, and the slab's size wasn't varied for this case."], "reacting_bonds": {"mechanism_searched": "The reacting Si atom gains F, and the O atom from which it parts gains H. The proton goes by way of a second HF, which takes it and gives up one of its own.", "where_the_product's_search_began": "by a relay", "bonds_to_form": ["Si85–F151", "F153–H152", "O133–H154"], "bonds_to_break": ["F151–H152", "F153–H154", "Si85–O133"]}, "outcome": "No path for this step was found, so the barrier is unknown. The search ended thus: “The search with the potential found no path.” The product is the lowest that a separate search with the potential found, relaxed by DFT.", "values": [{"quantity": "barrier", "definition": "No path was found.", "eV": null}, {"quantity": "reaction energy", "definition": "The energy of the products apart less that of the reactants apart. It's negative where the step releases energy.", "eV": {"r²SCAN+rVV10": -0.33, "HSE06-D3(BJ)": -0.27, "rev-vdW-DF2": -0.28, "RPBE": -0.42}, "agreement": "The slab's 3 methods with dispersion agree on the sign, and span 0.06 eV, or 18% of r²SCAN+rVV10's value. RPBE, without dispersion, has the same sign as r²SCAN+rVV10.", "zero_point_term_to_add_eV": {"r²SCAN+rVV10": 0.0}}], "states": {"about": "All of these are r²SCAN+rVV10's, unless a key names another method. An atom's number is its place in the cell, and a bonded neighbour is any atom within about 1.3 times the sum of the covalent radii, which at a saddle can be a mere contact. Stiff vibrations are the harmonic ones above 1300 cm⁻¹, of the atoms around the reacting bonds alone. A slab's gap and edges are those of the whole thin slab at its k-points, surface states and underside included, so they aren't the material's own. Where a molecule has no bound empty level, its LUMO is a state of its box. The dipole is the whole cell's, and is positive where its positive end is on top. Bader's charges are from VASP's smooth valence density, in basins that critic2 found, and in tests lay up to 0.23 e from those of our DFT code (about 6% of Si's, and 10% of H's). ", "in_order": [{"state": "the surface before the step", "is": "a minimum", "lengths_Å": {"Si85–O133": 1.63}, "stiff_vibrations_per_cm": [3405, 3608], "bonded_neighbours_Å": {"Si85": "O133 1.63, N99 1.72, N94 1.72, N79 1.74", "O133": "H136 0.97, Si85 1.63"}, "bader_charges_e": {"Si85": 3.13, "O133": -1.49}, "gap_eV": {"r²SCAN+rVV10": 4.62, "HSE06-D3(BJ)": 5.02}, "band_edges_from_the_vacuum_eV": {"r²SCAN+rVV10": {"highest_filled": -6.62, "lowest_empty": -2.0}, "HSE06-D3(BJ)": {"highest_filled": -7.26, "lowest_empty": -2.24}}, "dipole_e_Å": -1.22}, {"state": "the first arriving gas", "is": "a molecule of HF", "lengths_Å": {"F151–H152": 0.92}, "stiff_vibrations_per_cm": [4055], "bonded_neighbours_Å": {"F151": "H152 0.92", "H152": "F151 0.92"}, "bader_charges_e": {"F151": -0.77, "H152": 0.77}, "homo_lumo_gap_eV": {"r²SCAN+rVV10": 9.72, "HSE06-D3(BJ)": 10.73}}, {"state": "the second arriving gas", "is": "a molecule of HF", "lengths_Å": {"F153–H154": 0.92}, "stiff_vibrations_per_cm": [4055], "bonded_neighbours_Å": {"F153": "H154 0.92", "H154": "F153 0.92"}, "bader_charges_e": {"F153": -0.77, "H154": 0.77}, "homo_lumo_gap_eV": {"r²SCAN+rVV10": 9.72, "HSE06-D3(BJ)": 10.73}}, {"state": "the surface after the step", "is": "a minimum", "lengths_Å": {"Si85–F151": 1.6}, "stiff_vibrations_per_cm": [3398], "bonded_neighbours_Å": {"Si85": "F151 1.60, N99 1.71, N94 1.71, N79 1.72", "F151": "Si85 1.60"}, "bader_charges_e": {"Si85": 3.15, "F151": -0.86}, "gap_eV": {"r²SCAN+rVV10": 4.62, "HSE06-D3(BJ)": 5.01}, "band_edges_from_the_vacuum_eV": {"r²SCAN+rVV10": {"highest_filled": -6.57, "lowest_empty": -1.95}, "HSE06-D3(BJ)": {"highest_filled": -7.22, "lowest_empty": -2.21}}, "dipole_e_Å": -1.18}, {"state": "the first leaving gas", "is": "a molecule of HF", "lengths_Å": {"F153–H152": 0.92}, "stiff_vibrations_per_cm": [4048], "bonded_neighbours_Å": {"H152": "F153 0.92", "F153": "H152 0.92"}, "bader_charges_e": {"H152": 0.75, "F153": -0.75}, "homo_lumo_gap_eV": {"r²SCAN+rVV10": 9.72, "HSE06-D3(BJ)": 10.72}}, {"state": "the second leaving gas", "is": "a molecule of H₂O", "lengths_Å": {"O133–H154": 0.96}, "stiff_vibrations_per_cm": [1637, 3786, 3889], "bonded_neighbours_Å": {"O133": "H136 0.96, H154 0.96", "H154": "O133 0.96"}, "bader_charges_e": {"O133": -1.24, "H154": 0.62}, "homo_lumo_gap_eV": {"r²SCAN+rVV10": 7.19, "HSE06-D3(BJ)": 7.96}}]}, "structures": {"about": "Positions in Å of the reacting groups and the atoms that hold them, with the vacuum along +z. The minima and saddles are r²SCAN+rVV10's. The slab is periodic in its plane, so two bonded atoms may be printed a cell apart.", "the surface before the step": "N79 1.94 1.38 11.55; Si85 1.54 2.22 13.01; N94 2.19 3.80 13.14; N99 -0.17 2.42 12.97; O133 2.07 1.39 14.32; H136 1.87 0.44 14.25", "the surface after the step": "N79 1.96 1.39 11.54; Si85 1.54 2.24 12.98; N94 2.19 3.81 13.14; N99 -0.16 2.41 12.98; F151 2.05 1.40 14.24"}, "notes_on_the_results": {"doubts": ["The crystal's own narrow channels run straight through the slab, to its held back. Its lowest empty level lies at its back."]}, "run_times": ["search for the step's paths with the learned potential PET-MAD and D3(BJ), 2 runs (154 atoms): 18,025 to 26,361 s each on 16 vCPUs (AMD EPYC).", "starts for a second search with the learned potential PET-MAD and D3(BJ), 2 runs (154 atoms): 534 to 579 s each on 8 vCPUs (AMD EPYC).", "searches for saddles and their ends with a learned potential, and not DFT, 2 runs (154 atoms): 126 to 389 s each on one shared H100.", "search for the lowest product with the learned potential PET-MAD and D3(BJ), 2 runs (152 to 154 atoms): 311 to 362 s each on 16 vCPUs (AMD EPYC).", "r²SCAN+rVV10 relaxation in VASP, with the learned potential PET-MAD choosing the steps (150 atoms): 653 s on 16 vCPUs (AMD EPYC).", "r²SCAN+rVV10 single point in VASP, after a rough start in RPBE, 6 runs (149 to 150 atoms): 295 to 426 s each on 32 vCPUs (AMD EPYC, Intel Xeon).", "r²SCAN+rVV10 relaxation of a molecule in VASP, with the learned potential PET-MAD choosing the steps, 3 runs (2 to 3 atoms): 53 to 112 s each on 8 vCPUs (AMD EPYC).", "r²SCAN+rVV10 single point of a molecule in VASP, after a rough start in RPBE, 3 runs (2 to 3 atoms): 85 to 94 s each on 8 vCPUs (AMD EPYC).", "first guesses at the step's saddles with the learned potential PET-MAD and D3(BJ) (152 atoms): 409 s on 16 vCPUs (AMD EPYC).", "relaxations with a learned potential, and not DFT (149 atoms): 21 s on one shared H100.", "checks of the proposed structures with the learned potential PET-MAD and D3(BJ) (152 atoms): 71 s on 8 vCPUs (AMD EPYC).", "r²SCAN+rVV10 relaxation in VASP, with the learned potential PET-MAD choosing the steps, 5 runs (149 atoms): 359 to 727 s each on 32 vCPUs (AMD EPYC, Intel Xeon).", "rev-vdW-DF2 single point of a molecule in VASP, after a rough start in RPBE, 3 runs (2 to 3 atoms): 29 to 35 s each on 8 vCPUs (AMD EPYC).", "RPBE single point of a molecule in VASP, after a rough start in RPBE, 3 runs (2 to 3 atoms): 17 to 22 s each on 8 vCPUs (AMD EPYC).", "HSE06-D3(BJ) single point of a molecule in VASP, after a rough start in RPBE, 3 runs (2 to 3 atoms): 25 to 30 s each on 8 vCPUs (AMD EPYC).", "rev-vdW-DF2 single point in VASP, after a rough start in RPBE, 2 runs (149 to 150 atoms): 240 to 250 s each on 16 vCPUs (Intel Xeon).", "RPBE single point in VASP, after a rough start in RPBE, 2 runs (149 to 150 atoms): 217 to 231 s each on 16 vCPUs (AMD EPYC).", "HSE06-D3(BJ) single point in VASP, after a rough start in RPBE, 2 runs (149 to 150 atoms): 416 to 844 s each on 32 vCPUs (AMD EPYC).", "r²SCAN+rVV10 force constants by finite differences in VASP, 2 runs (149 to 150 atoms): 2,352 to 3,505 s each on 32 vCPUs (AMD EPYC).", "r²SCAN+rVV10 force constants by finite differences in VASP, 3 runs (2 to 3 atoms): 249 to 353 s each on 8 vCPUs (AMD EPYC)."]}